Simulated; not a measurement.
{"formula": "C12H16O6", "space_group": "P-1", "property": "orbital make-up of the electronic states", "method": {"name": "r²SCAN+rVV10, with Löwdin's projections of the states", "program": "our DFT code", "known_error": "In our tests on 61 crystals, our DFT code and VASP agreed within 0.05 eV on a centre and 1 point on a share nine times in ten, but another choice of orbitals often changes a share by 10 to 60% of itself, and typically moves a centre by 0.1 eV, or by 0.3 for an early metal's d and 0.7 for a metal's p."}, "notes": ["Our DFT code projects the states on free atoms' orbitals, made orthogonal by Löwdin's method, and our own script averages over energy, so counts and shares are approximate.", "A shell's centre is the mean energy of the middle 80% of its filled states, over all its element's atoms, and its marks are the means around their 10% and 90% points. Its count includes its share of the bonds, so a formally empty shell has one too.", "What a shell has below the lowest energy that is counted, as in the 2s bands of N, O and F, is left out, so its count can be short.", "Energies are from the valence-band top, and states are counted down to −12 eV. A shell may have gaps between its marks, so its centre is a mean and needn't be a level. Weight in a distant band can pull a mark far out, and the centre too.", "The shares of the highest filled and the lowest empty state are means over any states that are degenerate with them. Those within 0.3 eV can differ, since a flatter band nearby can outweigh that state.", "The rest of the states lies in shells that aren't named, such as most elements' outer s, or in no orbital, as between the atoms.", "The remaining notes are on the crystal's structure and ground state.", "In a crystal of molecules, the gap in r²SCAN+rVV10 was typically 35 to 45% narrower than by G₀W₀ in our tests."], "values": {"filled_shells": {"C 2p": {"electrons_per_atom": 2.6, "centre_eV": -4.29, "lower_mark_eV": -8.0, "upper_mark_eV": -1.6}, "H 1s": {"electrons_per_atom": 0.7, "centre_eV": -4.34, "lower_mark_eV": -9.0, "upper_mark_eV": -1.7}, "O 2p": {"electrons_per_atom": 4.4, "centre_eV": -3.23, "lower_mark_eV": -7.1, "upper_mark_eV": -0.4}}, "shares_within_0.3_eV_of_the_valence_band_top_percent": {"O 2p": 77, "C 2p": 18, "H 1s": 2, "the rest": 3}, "shares_within_0.3_eV_of_the_conduction_band_bottom_percent": {"C 2p": 52, "O 2p": 37, "H 1s": 3, "the rest": 8}, "shares_of_the_highest_filled_state_percent": {"O 2p": 80, "C 2p": 16, "H 1s": 2, "the rest": 2}, "shares_of_the_lowest_empty_state_percent": {"C 2p": 50, "O 2p": 37, "H 1s": 3, "the rest": 10}}, "structure": {"cell": {"a": 6.75, "b": 9.322, "c": 10.108, "alpha": 103.07, "beta": 90.14, "gamma": 106.05}, "sites": [["C", "2i", -0.0019, 0.4434, 0.2949], ["C", "2i", 0.1976, 0.279, 0.9953], ["C", "2i", 0.2054, 0.019, 0.5982], ["C", "2i", 0.2747, 0.6664, 0.3027], ["C", "2i", 0.3622, 0.2634, 0.899], ["C", "2i", 0.3816, 0.3534, 0.7907], ["C", "2i", 0.3841, 0.1035, 0.8304], ["C", "2i", 0.4122, 0.0998, 0.6791], ["C", "2i", 0.4278, 0.2954, 0.5384], ["C", "2i", 0.4212, 0.8483, 0.0772], ["C", "2i", 0.485, 0.247, 0.3056], ["C", "2i", 0.49, 0.2728, 0.6756], ["H", "2i", 0.0142, 0.6679, 0.6839], ["H", "2i", 0.0677, 0.5702, 0.8075], ["H", "2i", 0.0781, 0.49, 0.6304], ["H", "2i", 0.0469, 0.2371, 0.9389], ["H", "2i", 0.0886, 0.0767, 0.6349], ["H", "2i", 0.1513, 0.9001, 0.6067], ["H", "2i", 0.1962, 0.2119, 0.0711], ["H", "2i", 0.2171, 0.0155, 0.49], ["H", "2i", 0.2216, 0.3994, 0.0468], ["H", "2i", 0.2262, 0.3433, 0.7513], ["H", "2i", 0.2688, 0.0034, 0.8485], ["H", "2i", 0.3388, 0.159, 0.2707], ["H", "2i", 0.3935, 0.7797, 0.7571], ["H", "2i", 0.4597, 0.475, 0.8301], ["H", "2i", 0.4692, 0.3594, 0.3035], ["H", "2i", 0.4716, 0.9571, 0.3597], ["O", "2i", 0.1575, 0.7397, 0.2879], ["O", "2i", 0.2169, 0.518, 0.3046], ["O", "2i", 0.287, 0.345, 0.5165], ["O", "2i", 0.2931, 0.9051, 0.0482], ["O", "2i", 0.4306, 0.7027, 0.0231], ["O", "2i", 0.4551, 0.7549, 0.5578]], "relaxed_in": "r²SCAN+rVV10", "starting_structure": "a measured one from the Crystallography Open Database"}, "ground_state": {"method": "r²SCAN+rVV10", "program": "our DFT code", "energy_above_hull_meV_per_atom": 197, "magnetic_order": "none"}, "notes_on_the_results": {"notes": ["The remaining notes are on the crystal's structure and ground state.", "Its volume ends 6% smaller than in the measured structure from which it began. The calculation leaves out thermal and zero-point expansion.", "Another structure of this formula, a measured one (COD 2015669) in space group P2_1/c, made of separate C₆H₈O₃ molecules, lies 47 meV per atom below the crystal."]}, "run_times": {"this_property": ["Our DFT code, r²SCAN+rVV10 single point with density of states (68 atoms, 36 k-points, 378-point k-mesh for the density of states): 3.0 min on 16 vCPUs (Intel Xeon)."]}}